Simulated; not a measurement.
{"formula": "Lu5Au2Te2", "space_group": "Cmce", "property": "electric field gradients and quadrupole couplings", "method": {"name": "r²SCAN+rVV10", "program": "dft", "known_error": "These runs use's own PAW data, which differ from the ground state's."}, "notes": ["The gradients are for atoms at rest. Vzz is the tensor's principal value of largest size. A coupling is the size of eQVzz/h, for the isotope's tabulated quadrupole moment Q (Stone, IAEA, INDC(NDS)-0833, 2021). A site's number counts its element's sites in the structure's order.", "Spin–orbit coupling is left out, which can move the gradients at and beside Lu, Au and Te. In our tests it moved some heavy elements' by next to nothing, and Bi's in Bi₂Se₃ by over half."], "caution": "Some of these results are doubtful; see the notes after them.", "structure": {"cell": {"a": 15.061, "b": 7.745, "c": 7.729}, "sites": [["Lu", "4a", 0, 0, 0], ["Lu", "16g", 0.1215, 0.1614, 0.3399], ["Au", "8f", 0, 0.1373, 0.6352], ["Te", "8d", 0.208, 0, 0]], "relaxed_in": "r²SCAN+rVV10", "starting_structure": "a measured one from the Crystallography Open Database"}, "values": {"sites": {"Lu1": {"Vzz_1e21_V_per_m2": 34.5, "asymmetry": 0.15, "isotope": "175Lu", "quadrupole_coupling_size_MHz": 2915, "highest_NQR_line_MHz": 623}, "Lu2": {"Vzz_1e21_V_per_m2": -6.44, "asymmetry": 0.43, "isotope": "175Lu", "quadrupole_coupling_size_MHz": 544, "highest_NQR_line_MHz": 114}, "Au": {"Vzz_1e21_V_per_m2": 16.3, "asymmetry": 0.08, "Vzz_axis": "towards a neighbouring Au", "isotope": "197Au", "quadrupole_coupling_size_MHz": 215, "highest_NQR_line_MHz": 108}, "Te": {"Vzz_1e21_V_per_m2": -4.46, "asymmetry": 0.42}}}, "ground_state": {"method": "r²SCAN+rVV10", "program": "dft", "energy_above_hull_meV_per_atom": 0, "magnetic_order": "none"}, "notes_on_the_results": {"notes": ["Among the atoms of Au, Vzz lies along 2 different directions.", "By Löwdin's projections in the DFT code, Au's d orbitals hold 9.43 electrons, and dxy + dx²−y² − (dxz + dyz)/2 − dz² is 0.00, with z along the axis of Vzz. These counts move charge from anions to cations, so they compare only between sites with like neighbours, and to about 0.03 electron. A positive imbalance makes Vzz more positive, but uneven p orbitals, which aren't counted, often outweigh it.", "The gradient at Au is less sure than the known error says. Those of linear gold(I) were 11 to 38% too small, and those of square-planar gold(III) up to 1.9 mm/s off, most of all where the measured one is near zero.", "At Lu1, Lu2 and Te, a coarser mesh of k-points may change the gradient by up to a quarter, or by 0.04 × 10²¹ V/m² where it is small."]}, "run_times": {"this_property": ["r²SCAN+rVV10 single point with electric field gradients (18 atoms, 432 k-points): 52 s on 16 vCPUs (Intel Xeon).", "r²SCAN+rVV10 single point with electric field gradients on a coarser k-mesh as a check (18 atoms, 200 k-points): 3.1 min on 4 vCPUs (Intel Xeon).", "r²SCAN+rVV10 single point (18 atoms, 200 k-points): 40 s on 16 vCPUs (AMD EPYC).", "Together these used 37 vCPU-minutes."]}}